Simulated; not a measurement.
{"formula": "Li2CoP4O12", "space_group": "C2/c", "property": "orbital make-up of the electronic states", "method": {"name": "r²SCAN+U (U = 2.3 eV on Co), with Löwdin's projections of the states", "program": "our DFT code", "known_error": "In our tests on eleven compounds of Cr to Ni, VASP's U, which acts on other orbitals than our DFT code's, gave the d states 1 to 9 points more of the valence edge, in one made the lowest empty state another band's, and moved the d states' centre up by up to 0.4 eV and the anion's p down by up to 0.6 in the five where those were compared, while another choice of orbitals often changes a share by 10 to 60% of itself."}, "notes": ["Our DFT code projects the states on free atoms' orbitals, made orthogonal by Löwdin's method, and our own script averages over energy, so counts and shares are approximate.", "A shell's centre is the mean energy of the middle 80% of its filled states, over all its element's atoms, and its marks are the means around their 10% and 90% points. Its count includes its share of the bonds, so a formally empty shell has one too.", "Energies are from the valence-band top, and states are counted down to −12 eV. A shell may have gaps between its marks, so its centre is a mean and needn't be a level. Weight in a distant band can pull a mark far out, and the centre too.", "The U lowers the filled states of the shell that it acts on and raises the empty ones, so these figures depend on its size.", "The shares of the highest filled and the lowest empty state are means over any states that are degenerate with them. Those within 0.3 eV can differ, since a flatter band nearby can outweigh that state.", "The rest of the states lies in shells that aren't named, such as most elements' outer s, or in no orbital, as between the atoms. Most metals' empty p shells aren't projected on, so their neighbours' counts and shares take in part of that weight.", "The remaining notes are on the crystal's structure and ground state.", "In our tests on oxides, the gap in r²SCAN with a U missed measured ones by 0.5 eV on average, and was about as often too wide as too narrow.", "r²SCAN+U can choose the wrong magnetic order, or give one to a crystal that really has none."], "caution": "Some of these results are doubtful; see the notes after them.", "values": {"filled_shells": {"Co 3d": {"electrons_per_atom": 7.2, "centre_eV": -2.08, "lower_mark_eV": -5.1, "upper_mark_eV": -0.1}, "P 3p": {"electrons_per_atom": 1.1, "centre_eV": -6.37, "lower_mark_eV": -10.2, "upper_mark_eV": -2.8}, "O 2p": {"electrons_per_atom": 5.0, "centre_eV": -3.81, "lower_mark_eV": -7.6, "upper_mark_eV": -1.5}}, "shares_within_0.3_eV_of_the_valence_band_top_percent": {"Co 3d": 83, "O 2p": 15, "P 3p": 1, "the rest": 1}, "shares_within_0.3_eV_of_the_conduction_band_bottom_percent": {"Co 3d": 96, "O 2p": 2, "P 3p": 1, "the rest": 1}, "shares_of_the_highest_filled_state_percent": {"Co 3d": 79, "O 2p": 20, "the rest": 1}, "shares_of_the_lowest_empty_state_percent": {"Co 3d": 95, "O 2p": 2, "P 3p": 1, "the rest": 2}, "other_spins_edge_below_the_valence_band_top_eV": 0.54, "other_spins_edge_above_the_conduction_band_bottom_eV": 1.12, "top_and_bottom_have_opposite_spins": false}, "structure": {"cell": {"a": 9.166, "b": 14.277, "c": 7.545, "beta": 102.55}, "sites": [["Li", "8f", 0.1623, 0.1534, 0.2453], ["Co", "4e", 0, 0.6283, 0.25], ["P", "8f", 0.1002, 0.1744, 0.6221], ["P", "8f", 0.1373, 0.4275, 0.1737], ["O", "4e", 0, 0.3895, 0.25], ["O", "4e", 0, 0.8687, 0.25], ["O", "8f", 0.0257, 0.1623, 0.4282], ["O", "8f", 0.1392, 0.4679, 0.6671], ["O", "8f", 0.1485, 0.3727, 0.0095], ["O", "8f", 0.1519, 0.2706, 0.6884], ["O", "8f", 0.2329, 0.1018, 0.6574]], "relaxed_in": "r²SCAN+U (U = 2.3 eV on Co)", "starting_structure": "a calculated one from the Materials Project"}, "ground_state": {"method": "r²SCAN+U", "program": "our DFT code", "energy_above_hull_meV_per_atom": 27, "magnetic_order": "ferromagnetic", "kind_of_order_is_decided_in_this_method": false}, "notes_on_the_results": {"notes": ["What a shell has below the lowest energy that is counted, as in the 2s bands of N, O and F, is left out, so its count can be short. That limit may run through a band here, so the marks and centres of P 3p may depend on it.", "The remaining notes are on the crystal's structure and ground state.", "Another structure of this formula, one from the Materials Project in space group P2_1/c, lies 11 meV per atom below the crystal.", "The magnetic order is undecided, since the lowest states are too close to rank with confidence.", "The electrons with a U may settle in several states, and this is the lowest that a search found in this cell."]}, "run_times": {"this_property": ["Our DFT code, r²SCAN+U single point with density of states (38 atoms, 4×4×4 k-mesh, 8×8×8 k-mesh for the density of states, spin-polarised): 5.9 min on 16 vCPUs (Intel Xeon)."]}}